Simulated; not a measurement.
{"formula": "ZrPdZn11", "space_group": "C2/m", "property": "relaxed structure and formation energy", "method": {"name": "r²SCAN", "program": "dft", "known_error": "On alloys and other crystals with few anions or none in our tests, it missed measured formation enthalpies by 0.05 eV per atom and volumes by 1.5% on average. Its competing phases and elements may have used any of our builds. Put on one zero, their energies agreed within 0.13 meV per atom in nine of ten, but about one magnetic run in fifty ended in another state."}, "notes": ["A learned potential took the relaxation's first steps, and DFT finished it. No distortion of lower symmetry was looked for, except any that an order of spins or orbitals brings, so the crystal may be unstable against one.", "The hull is built from a list of measured and predicted phases of these elements, in the same method. Most of those were relaxed by a learned potential and then loosely by DFT, which in a few left the potential's cell as it was.", "In our tests the cohesive energies of 22 transition metals missed by 0.4 eV per atom on average, and a compound carries its elements' errors in proportion.", "The states at the Fermi level are averaged over about 0.1 eV.", "A label such as Zn1 counts that element's sites, in the structure's order.", "The formation energy is relative to ω-Zr (lower in r²SCAN than its usual form), fcc Pd (ferromagnetic in r²SCAN, unlike the real metal; the moments lower that metal by about 10 meV per Pd atom) and hcp Zn.", "Our list of phases has no other structure of this formula, so none was compared."], "values": {"formation_energy_eV_per_atom": -0.234, "energy_above_hull_meV_per_atom": 21, "cohesive_energy_eV_per_atom": 2.23, "band_gap_eV": 0.0, "states_at_fermi_level_per_eV_per_atom": 0.26, "unenhanced_sommerfeld_coefficient_mJ_per_K2_per_mol_of_atoms": 0.61, "density_g_per_cm3": 7.96, "volume_Å3_per_atom": 14.71, "magnetic_order": "none", "dimensions_of_bonding": 3, "is_polar": false, "nearest_neighbours_Å": {"Zn–Zn": 2.52, "Pd–Zn": 2.54, "Zr–Zn": 3.04}, "neighbours": {"Zr": "18 Zn at 3.04 to 3.33 Å and 2 Pd at 3.32 Å", "Pd": "10 Zn (2 at 2.54, 4 at 2.56 and 4 at 2.64 Å) and 2 Zr at 3.32 Å [icosahedron]", "Zn1": "8 Zn (4 at 2.53 and 4 at 2.67 Å), 2 Pd at 2.54 Å and 2 Zr at 3.33 Å [icosahedron]", "Zn2": "10 Zn at 2.52 to 2.68 Å and 2 Zr at 3.32 Å [icosahedron]", "Zn3": "9 Zn at 2.52 to 2.83 Å, 1 Pd at 2.56 Å and 2 Zr at 3.12 and 3.14 Å [distorted icosahedron]", "Zn4": "12 Zn at 2.60 to 3.20 Å, 1 Pd at 2.64 Å and 1 Zr at 3.04 Å"}, "lowest_mixture_of_other_formulas": [{"formula": "Zr5Zn39", "space_group": "C2/m", "share_of_atoms": 0.677, "formation_energy_eV_per_atom": -0.203, "structure_is_from": "the Materials Project"}, {"formula": "PdZn3", "space_group": "I4/mmm", "share_of_atoms": 0.283, "formation_energy_eV_per_atom": -0.376, "structure_is_from": "the Materials Project"}, {"formula": "Pd2Zn11", "space_group": "I-43m", "share_of_atoms": 0.04, "formation_energy_eV_per_atom": -0.261, "structure_is_by_analogy": true}], "energy_above_that_mixture_meV_per_atom": 21}, "structure": {"cell": {"a": 5.072, "b": 12.254, "c": 6.648, "beta": 112.22}, "sites": [["Zr", "2a", 0, 0, 0], ["Pd", "2c", 0, 0, 0.5], ["Zn", "2d", 0, 0.5, 0.5], ["Zn", "4e", 0.25, 0.25, 0], ["Zn", "8j", 0.1017, 0.3938, 0.2106], ["Zn", "8j", 0.1683, 0.175, 0.3506]], "relaxed_in": "r²SCAN", "before_relaxation": {"source": "a calculated one from the Alexandria database", "space_group": "C2/m", "cell": {"a": 5.183, "b": 12.412, "c": 6.701, "beta": 112.24}, "sites": [["Zr", "2a", 0, 0, 0], ["Pd", "2c", 0, 0, 0.5], ["Zn", "2d", 0, 0.5, 0.5], ["Zn", "4e", 0.25, 0.25, 0], ["Zn", "8j", 0.1026, 0.3938, 0.2101], ["Zn", "8j", 0.1676, 0.1746, 0.3499]]}}, "notes_on_the_results": {"notes": ["No lower state came from starting with parallel or opposed spins."]}, "run_times": {"relaxation_and_ground_state": ["The learned potential PET-MAD, first guess at the structure, which DFT may not use (13 atoms): 12 s on 4 vCPUs (AMD EPYC).", "r²SCAN single point, 2 runs (13 atoms): 16 s (192 k-points, light settings) and 17 s (48 k-points, spin-polarised) on 4 vCPUs (AMD EPYC).", "r²SCAN single point, 8 runs: from 12 s (13 atoms, 192 k-points, spin-polarised, light settings) to 41 s (26 atoms, 96 k-points, spin-polarised, light settings) on 16 vCPUs (AMD EPYC), summing to 3.1 min.", "r²SCAN relaxation, 2 runs (13 atoms): 16 s (240 k-points, 5 steps) and 24 s (480 k-points, 4 steps) on 16 vCPUs (AMD EPYC).", "r²SCAN single point with band energies (13 atoms, 240 k-points, bands at 338 k-points): 13 s on 16 vCPUs (AMD EPYC).", "Together these used 67 vCPU-minutes."]}}